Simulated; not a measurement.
{"formula": "LiTlNd2Mo4O16", "space_group": "C2/c", "property": "relaxed structure and formation energy", "method": {"name": "r²SCAN", "program": "our DFT code", "known_error": "On compounds of trivalent lanthanides with 4f in the core in our tests, it missed measured volumes by 1.5% and five formation enthalpies by 0.1 eV per atom on average. Its competing phases and elements may have used any of our builds. Put on one zero, their energies agreed within 0.13 meV per atom in nine of ten, but about one magnetic run in fifty ended in another state."}, "notes": ["The values with spin–orbit coupling rest on a further run, with no atom moved. All the others leave it out. In our tests on six compounds, our DFT code and VASP differed by 0.01 eV per atom on average in the coupling's effect on the formation energy.", "The hull is built from a list of measured and predicted phases of these elements, in the same method. Most of those were relaxed by a learned potential and then loosely by DFT, which in a few left the potential's cell as it was.", "A label such as Mo1 counts that element's sites, in the structure's order.", "Our list of phases has no other structure of this formula, so none was compared.", "Nd is calculated as trivalent, with its 4f electrons held in the core, so their moment and levels are left out. Its PAW file is pslibrary's, regenerated with an added f projector that was set by agreement with VASP.", "Holding 4f in the core leaves false steps in formation energy from one lanthanide to the next. In our tests against measurement, and relative to La₂O₃, the sesquioxides in plain r²SCAN are bound too weakly by 0.4 eV for each Pr, 0.25 for Nd and 0.1 for Sm, and too strongly by up to 0.1 for Tb to Er and 0.2 for Tm. Gd's and Lu's, with 4f in the valence, are 0.15 and 0.2 too weak on that scale. The steps are smaller in alloys. The energy above the hull mostly cancels these steps. A frozen 4f shell overstates the lanthanides' contraction. In our r²SCAN tests against measured cells, insulators' volumes were typically 2% too large with Pr or Nd and 1 to 2% too small with Dy to Tm, against 0.5% too large with Y, La or Lu.", "The gap in r²SCAN is usually too narrow, but the 4f levels that are left out, above all Pr's and Tb's, can really lie inside a wide gap, and make the real one narrower still.", "Its values with spin–orbit coupling are our DFT code's without it, plus the changes that VASP finds in r²SCAN, since our DFT code can't add it with our PAW files that hold 4f electrons in the core."], "values": {"formation_energy_eV_per_atom": -2.515, "energy_above_hull_meV_per_atom": 0, "band_gap_eV": 3.06, "gap_is_direct": false, "least_direct_gap_eV": 3.11, "density_g_per_cm3": 5.59, "volume_Å3_per_atom": 14.12, "magnetic_order_without_4f_moments": "none", "formation_energy_with_spin_orbit_eV_per_atom": -2.505, "band_gap_with_spin_orbit_eV": 3.05, "least_direct_gap_with_spin_orbit_eV": 3.1, "dimensions_of_bonding": 3, "is_polar": false, "nearest_neighbours_Å": {"Mo–O": 1.73, "Li–O": 2.01, "Nd–O": 2.37, "Tl–O": 2.77}, "neighbours": {"Li": "6 O (2 at 2.01, 2 at 2.05 and 2 at 2.68 Å)", "Tl": "10 O (4 at 2.77 to 2.78 and 6 at 3.16 to 3.18 Å)", "Nd": "8 O at 2.37 to 2.57 Å [NdO₈ triangular dodecahedron]", "Mo1 and Mo2": "4 O at 1.73 to 1.84 Å [MoO₄ tetrahedron, angles 104 to 118°]", "O1": "1 Mo at 1.73 Å, 1 Li at 2.01 Å and 1 Tl at 3.18 Å", "O2": "1 Mo at 1.74 Å, 1 Li at 2.68 Å and 1 Tl at 2.78 Å", "O3, O4 and O8": "1 Mo at 1.82 to 1.84 Å and 2 Nd at 2.44 to 2.57 Å", "O5 and O7": "1 Mo at 1.76 to 1.78 Å, 1 Nd at 2.37 to 2.45 Å and 1 Tl at 3.16 to 3.18 Å", "O6": "1 Mo at 1.74 Å, 1 Li at 2.05 Å and 1 Tl at 2.77 Å"}, "shortest_distances_of_other_pairs_Å": {"Li–Mo": 3.29, "Li–Tl": 3.63, "Nd–Mo": 3.69, "Mo–Mo": 3.74, "Nd–Nd": 3.95}, "lowest_mixture_of_other_formulas": [{"formula": "TlNdMo2O8", "space_group": "P4/nnc", "share_of_atoms": 0.5, "formation_energy_eV_per_atom": -2.429, "structure_is_from": "the Materials Project"}, {"formula": "Nd2Mo3O12", "space_group": "C2/c", "share_of_atoms": 0.354, "formation_energy_eV_per_atom": -2.709, "structure_is_from": "the Materials Project"}, {"formula": "Li2MoO4", "space_group": "R-3", "share_of_atoms": 0.146, "formation_energy_eV_per_atom": -2.323, "structure_is_from": "the Materials Project"}], "energy_above_that_mixture_meV_per_atom": -3}, "measured": ["Measured: volume 14.03 Å³/atom (diffraction)."], "structure": {"cell": {"a": 5.331, "b": 12.956, "c": 19.656, "beta": 93.43}, "sites": [["Li", "4e", 0, 0.1848, 0.25], ["Tl", "4e", 0, 0.4649, 0.25], ["Nd", "8f", -0.0001, 0.3536, 0.0337], ["Mo", "8f", 0.0127, 0.2474, 0.6495], ["Mo", "8f", 0.0168, 0.0621, 0.0929], ["O", "8f", 0.1024, 0.0936, 0.3298], ["O", "8f", 0.1263, 0.3635, 0.8296], ["O", "8f", 0.1509, 0.1658, 0.0431], ["O", "8f", 0.1704, 0.2611, 0.5694], ["O", "8f", 0.2222, 0.044, 0.6022], ["O", "8f", 0.231, 0.2119, 0.715], ["O", "8f", 0.235, 0.1561, 0.8651], ["O", "8f", 0.2452, 0.4802, 0.5401]], "relaxed_in": "r²SCAN", "before_relaxation": {"source": "a calculated one from the Materials Project", "space_group": "C2/c", "cell": {"a": 5.389, "b": 13.127, "c": 20.046, "beta": 93.07}, "sites": [["Li", "4e", 0, 0.1858, 0.25], ["Tl", "4e", 0, 0.4685, 0.25], ["Nd", "8f", 0.0004, 0.3539, 0.0337], ["Mo", "8f", 0.0103, 0.2441, 0.648], ["Mo", "8f", 0.0133, 0.0638, 0.0921], ["O", "8f", 0.1044, 0.094, 0.3299], ["O", "8f", 0.1298, 0.3583, 0.8269], ["O", "8f", 0.1528, 0.1683, 0.0435], ["O", "8f", 0.1683, 0.2597, 0.5676], ["O", "8f", 0.2258, 0.0405, 0.6003], ["O", "8f", 0.2337, 0.207, 0.7116], ["O", "8f", 0.2374, 0.1518, 0.8667], ["O", "8f", 0.24, 0.4782, 0.5396]]}}, "notes_on_the_results": {"notes": ["DFT reaches this structure both by itself and after a learned potential has taken the relaxation's first steps. No distortion of lower symmetry was looked for, except any that an order of spins or orbitals brings, so the crystal may be unstable against one.", "Through its 6 O, Li shares edges with 3 Tl, and corners with 6 Mo. Through its 10 O, Tl shares edges with 3 Li and 2 Nd, and corners with 10 Mo. Through its 8 O, Nd shares edges with 1 Tl and 3 Nd, and corners with 8 Mo. Through its 4 O, Mo1 shares corners with 2 Li, 3 Tl and 3 Nd. Through its 4 O, Mo2 shares corners with 1 Li, 2 Tl and 5 Nd.", "The formation energy is relative to bcc Li, hcp Tl, double hcp Nd, bcc Mo and O₂ molecules.", "The relaxed crystal is itself among the listed phases, one from the Materials Project, and the Materials Project or the COD lists a sample in its space group.", "No moments survive from a start with parallel spins.", "The band gap is indirect, from a point near k = (0.42, 0, −0.29) to Γ. The least direct gap lies at a point near k = (0.39, 0, −0.06). Here k is in the reciprocal axes of the conventional cell.", "In VASP's r²SCAN, the gap with spin–orbit coupling is 3.05 eV, against 3.06 eV without it."]}, "run_times": {"relaxation_and_ground_state": ["The learned potential PET-OMat, first guess at the structure, which DFT may not use (48 atoms): 10 s on 4 vCPUs (Intel Xeon).", "Our DFT code, r²SCAN single point, 2 runs (48 atoms, 20 k-points, spin-polarised): 17 to 22 s each on 16 vCPUs (AMD EPYC).", "Our DFT code, r²SCAN relaxation, 4 runs (48 atoms): from 18 s (12 k-points, 8 steps) to 29 s (20 k-points, 9 steps) on 16 vCPUs (AMD EPYC), summing to 94 s.", "Our DFT code, r²SCAN single point with band energies, 3 runs (48 atoms, 20 k-points): from 15 s (bands at 17 k-points) to 32 s (bands at 50 k-points) on 16 vCPUs (AMD EPYC), summing to 73 s."]}}